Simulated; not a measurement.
{"formula": "ZnSnO3", "space_group": "R3c", "property": "effective masses", "method": {"name": "r²SCAN without spin–orbit coupling or phonons, as the bare bands' conductivity masses, averaged over each edge's carriers at 300 K", "program": "Our DFT code and BoltzTraP2 26.3.1"}, "notes": ["A carrier's mass is the harmonic mean over directions.", "The distance to the next band is the least at one k-point, among the states within 0.1 eV of the edge.", "The remaining notes are on the crystal's structure and ground state.", "The gap of an oxide of Zn, Cd, In or tetravalent Sn in r²SCAN is often half the real one."], "caution": "Some of these results are doubtful; see the notes after them.", "structure": {"cell": {"a": 5.27, "c": 14.021}, "sites": [["Zn", "6a", 0, 0, 0], ["Sn", "6a", 0, 0, 0.2179], ["O", "18b", 0.0358, 0.3569, 0.2876]], "relaxed_in": "r²SCAN", "starting_structure": "a calculated one from the Materials Project"}, "values": {"electron_mass_mₑ": 0.23, "electron_masses_by_direction_mₑ": {"in the ab plane": 0.23, "along c": 0.23}, "electron_density_of_states_mass_mₑ": 0.23, "effective_density_of_conduction_states_at_300_K_per_cm3": 2.7e+18, "conduction_bottom_at": "Γ", "distance_to_the_next_conduction_band_eV": 4.43, "hole_mass_mₑ": 3.4, "hole_masses_by_direction_mₑ": {"in the ab plane": 2.8, "along c": 6.3}, "hole_density_of_states_mass_mₑ": 7.3, "effective_density_of_valence_states_at_300_K_per_cm3": 5e+20, "valence_top_at": "Γ", "distance_to_the_next_valence_band_eV": 0.0}, "ground_state": {"method": "r²SCAN", "program": "our DFT code", "energy_above_hull_meV_per_atom": 32, "magnetic_order": "none"}, "notes_on_the_results": {"notes": ["Two bands meet at the valence top.", "The remaining notes are on the crystal's structure and ground state.", "Only estimates put some other structures of this formula higher, so one may still be lower. They rest partly on a stored DFT result in VASP's r²SCAN+rVV10, shifted by a fit to the scale of our DFT code's r²SCAN, and partly on a structure that a learned potential relaxed, and DFT didn't."], "on_the_method": {"known_error": "We have no test on bands as narrow as its holes', whose masses depend strongly on the functional, and whose real carriers often hop as small polarons, while in our tests the electrons' masses of 12 semiconductors were 8% off HSE06's."}}, "run_times": {"this_property": ["Our DFT code, r²SCAN single point with band energies, 2 runs (10 atoms, 108 k-points): 10 s (bands at 61 k-points) and 16 s (bands at 55 k-points) on 4 vCPUs.", "Our DFT code, r²SCAN single point with band energies, 4 runs (10 atoms, 108 k-points): from 14 s (bands at 320 k-points) to 19 s (bands at 251 k-points) on 16 vCPUs, summing to 69 s.", "BoltzTraP2, band interpolation and Boltzmann transport (10 atoms, 5 bands, 615 irreducible k-points): 31 s on 4 vCPUs (AMD EPYC).", "Together these used 22 vCPU-minutes."]}}